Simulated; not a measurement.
{"formula": "Cs4IrO4", "space_group": "C2/m", "property": "Bader charges", "method": {"name": "r²SCAN, with Bader's analysis of the density", "program": "our DFT code", "known_error": "In our tests on over 100 crystals, our DFT code's and VASP's mean charges of an element differed by 0.01 e in the median, and by about 0.3 e at most, in perchlorates, where our DFT code's match a calculation with all the electrons."}, "notes": ["A Bader charge is not an oxidation state: in a salt it's usually smaller, and in an alloy it also counts how the atoms share the space.", "Our own script averages the atoms' charges, and gives any maximum of the density on a bond between two like atoms of a non-metal or metalloid to those atoms.", "The values leave out spin–orbit coupling.", "The remaining notes are on the crystal's structure and ground state.", "The magnetic orders were compared without spin–orbit coupling, which is strong on Ir, and can change which is lowest.", "r²SCAN can choose the wrong magnetic order, or give one to a crystal that really has none."], "caution": "The crystal's structure or ground state is in some doubt; see the notes after the results.", "values": {"mean_charges_e": {"Cs": 0.81, "Ir": 1.35, "O": -1.15}, "mean_basin_volumes_Å3": {"Cs": 34.7, "Ir": 20.2, "O": 16.1}}, "structure": {"cell": {"a": 10.432, "b": 6.727, "c": 6.739, "beta": 109.06}, "sites": [["Cs", "4i", 0.1907, 0, 0.5872], ["Cs", "4i", 0.3843, 0, 0.1559], ["Ir", "2a", 0, 0, 0], ["O", "8j", 0.108, 0.2014, 0.1797]], "relaxed_in": "r²SCAN", "starting_structure": "a calculated one from the Materials Project"}, "ground_state": {"method": "r²SCAN", "program": "our DFT code", "energy_above_hull_meV_per_atom": 0, "magnetic_order": "antiferromagnetic"}, "notes_on_the_results": {"notes": ["The remaining notes are on the crystal's structure and ground state.", "An estimate puts this formula's other structure higher. It rests on a stored DFT result in VASP's r²SCAN, shifted by a fit to the scale of our DFT code's r²SCAN. Only the shift depends on a structure that a learned potential relaxed.", "Without a U, the gap in r²SCAN of a compound with moments on an open d shell can be several times too narrow."]}, "run_times": {"this_property": ["Our DFT code, r²SCAN single point with Bader charges (18 atoms, 90 k-points, spin-polarised): 25 s on 16 vCPUs (AMD EPYC)."]}}